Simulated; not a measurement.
{"formula": "Mn6O7F5", "space_group": "C2", "property": "orbital make-up of the electronic states", "method": {"name": "r²SCAN+U (U = 1.7 eV on Mn), with Löwdin's projections of the states", "program": "our DFT code", "known_error": "In our tests on eleven compounds of Cr to Ni, VASP's U, which acts on other orbitals than our DFT code's, gave the d states 1 to 9 points more of the valence edge, in one made the lowest empty state another band's, and moved the d states' centre up by up to 0.4 eV and the anion's p down by up to 0.6 in the five where those were compared, while another choice of orbitals often changes a share by 10 to 60% of itself."}, "notes": ["Our DFT code projects the states on free atoms' orbitals, made orthogonal by Löwdin's method, and our own script averages over energy, so counts and shares are approximate.", "A shell's centre is the mean energy of the middle 80% of its filled states, over all its element's atoms, and its marks are the means around their 10% and 90% points. Its count includes its share of the bonds, so a formally empty shell has one too.", "What a shell has below the lowest energy that is counted, as in the 2s bands of N, O and F, is left out, so its count can be short.", "Energies are from the valence-band top, and states are counted down to −12 eV. A shell may have gaps between its marks, so its centre is a mean and needn't be a level. Weight in a distant band can pull a mark far out, and the centre too.", "The U lowers the filled states of the shell that it acts on and raises the empty ones, so these figures depend on its size.", "The shares of the highest filled and the lowest empty state are means over any states that are degenerate with them. Those within 0.3 eV can differ, since a flatter band nearby can outweigh that state.", "The rest of the states lies in shells that aren't named, such as most elements' outer s, or in no orbital, as between the atoms. Most metals' empty p shells aren't projected on, so their neighbours' counts and shares take in part of that weight.", "The remaining notes are on the crystal's structure and ground state.", "In our tests on oxides, the gap in r²SCAN with a U missed measured ones by 0.5 eV on average, and was about as often too wide as too narrow.", "r²SCAN+U can choose the wrong magnetic order, or give one to a crystal that really has none."], "caution": "The crystal's structure or ground state is in some doubt; see the notes after the results.", "values": {"filled_shells": {"Mn 3d": {"electrons_per_atom": 4.8, "centre_eV": -3.56, "lower_mark_eV": -6.1, "upper_mark_eV": -0.8}, "O 2p": {"electrons_per_atom": 5.0, "centre_eV": -3.03, "lower_mark_eV": -5.7, "upper_mark_eV": -0.7}, "F 2p": {"electrons_per_atom": 5.7, "centre_eV": -4.97, "lower_mark_eV": -6.7, "upper_mark_eV": -2.7}}, "shares_within_0.3_eV_of_the_valence_band_top_percent": {"O 2p": 46, "Mn 3d": 43, "F 2p": 7, "the rest": 4}, "shares_within_0.3_eV_of_the_conduction_band_bottom_percent": {"Mn 3d": 61, "O 2p": 26, "F 2p": 4, "the rest": 9}, "shares_of_the_highest_filled_state_percent": {"Mn 3d": 46, "O 2p": 44, "F 2p": 5, "the rest": 5}, "shares_of_the_lowest_empty_state_percent": {"Mn 3d": 60, "O 2p": 26, "F 2p": 4, "the rest": 9}}, "structure": {"cell": {"a": 9.184, "b": 6.28, "c": 7.443, "beta": 115.84}, "sites": [["Mn", "2a", 0, 0, 0], ["Mn", "2b", 0, 0.034, 0.5], ["Mn", "4c", 0.1667, 0.5311, 0.6743], ["Mn", "4c", 0.186, 0.5299, 0.1554], ["O", "2a", 0, 0.7037, 0], ["O", "4c", 0.158, 0.2265, 0.6631], ["O", "4c", 0.1579, 0.8387, 0.6678], ["O", "4c", 0.2195, 0.0199, 0.0537], ["F", "2a", 0, 0.3182, 0], ["F", "4c", 0.0788, 0.5306, 0.3851], ["F", "4c", 0.0931, 0.0338, 0.3193]], "relaxed_in": "r²SCAN+U (U = 1.7 eV on Mn)", "starting_structure": "a calculated one from the Materials Project"}, "ground_state": {"method": "r²SCAN+U", "program": "our DFT code", "energy_above_hull_meV_per_atom": 45, "magnetic_order": "antiferromagnetic"}, "notes_on_the_results": {"notes": ["The remaining notes are on the crystal's structure and ground state.", "Another structure of this formula, one from the Materials Project in space group Cm, lies 18 meV per atom below the crystal.", "The electrons with a U may settle in several states, and this is the lowest that a search found in this cell."]}, "run_times": {"this_property": ["Our DFT code, r²SCAN+U single point with density of states (36 atoms, 48 k-points, 504-point k-mesh for the density of states, spin-polarised): 9.4 min on 16 vCPUs (Intel Xeon)."]}}